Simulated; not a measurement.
{"formula": "Rb2BaMgF6", "space_group": "P2_1/c", "property": "refractive index and optical absorption", "method": {"name": "r²SCAN by independent particles, moved to HSE06's gap, without excitons, local fields, phonons or spin–orbit coupling", "program": "dft", "known_error": "In our tests on 54 crystals with direct gaps over 1.2 eV, it missed the refractive index measured below the gap by 3% on average, while Abbe numbers were about a quarter too high, and absorption near the edge was often only half the measured."}, "notes": ["The onsets rest on HSE06's gap, which is too narrow in such halides, and leave out excitons, which lower a real edge and so take back part of that error. In our tests on five, that gap lay from 1.5 eV under the measured edge of absorption to 0.3 above it.", "The remaining notes are on the crystal's structure and ground state.", "The gap of a halide in r²SCAN is typically 25 to 35% too narrow, by our tests."], "structure": {"cell": {"a": 6.355, "b": 6.309, "c": 10.902, "beta": 124.86}, "sites": [["Rb", "4e", 0.2594, 0.0233, 0.7529], ["Ba", "2a", 0, 0, 0], ["Mg", "2d", 0.5, 0, 0.5], ["F", "4e", 0.218, 0.0122, 0.2811], ["F", "4e", 0.2888, 0.6949, 0.0336], ["F", "4e", 0.3447, 0.2501, 0.0348]], "relaxed_in": "r²SCAN", "starting_structure": "a calculated one from the Alexandria database"}, "values": {"refractive_index_at_long_wavelengths": 1.45, "electronic_permittivity": 2.11, "refractive_index_at_589_nm": 1.46, "birefringence_at_long_wavelengths": 0.002, "birefringence_at_589_nm": 0.002, "abbe_number": 97, "onset_of_direct_absorption_at_1_per_μm_eV": 8.68, "onset_above_band_gap_eV": 0.25, "onset_of_direct_absorption_at_10_per_μm_eV": 9.5, "direct_absorption_at_589_nm_per_μm": 0, "efficiency_of_an_ideal_solar_cell_0.5_μm_thick_by_direct_absorption_percent": 0.0}, "ground_state": {"method": "r²SCAN", "program": "dft", "energy_above_hull_meV_per_atom": 70, "magnetic_order": "none"}, "notes_on_the_results": {"notes": ["Every transition is moved up by 1.27 eV, which makes the least direct gap 8.50 eV, as in HSE06. The band gap in HSE06 is 8.43 eV, and without phonons nothing is absorbed between the two.", "The transition across r²SCAN's least direct gap, at Γ, is forbidden or nearly so: its Kane energy 2|p|²/m is under 0.01 eV. The first transition at that point whose mean Kane energy is 1 eV or more lies 0.18 eV higher.", "The polarisations' onsets lie close together: their spread, from where one reaches 1 per μm to where all do, is 0.02 eV.", "Up to 15 eV, the mean ε₂, smoothed by 0.1 eV, has peaks of 1.5 at 10.6 eV and 2.6 at 11.8 eV."]}, "run_times": {"this_property": ["HSE06 single point with band energies (20 atoms, 18 k-points, bands at 7 k-points): 11 s on 16 vCPUs (AMD EPYC).", "r²SCAN single point with independent-particle optics (20 atoms, 60 k-points, 30-point k-mesh for the optics, 172 bands, k·p interpolation between the k-points): 39 s on 4 vCPUs (AMD EPYC).", "r²SCAN single point with independent-particle optics (20 atoms, 60 k-points, 1 k-point for the optics, 62 empty bands): 16 s on 4 vCPUs (AMD EPYC).", "Together these used 6.6 vCPU-minutes."]}}